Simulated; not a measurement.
{"formula": "PtIrO4", "space_group": "Cmmm", "property": "magnetic ground state among collinear orders", "method": {"name": "r²SCAN", "program": "The DFT code, and the DFT code for spin–orbit coupling, in r²SCAN's locally collinear form", "known_error": "On oxides and halides that come out as metals without a U in our tests, it told rightly whether a magnet has a net moment or is an antiferromagnet in 25 of 44, and gave moments to 32 of 38 that have no magnetic order. Its competing phases and elements may have used any of our builds. Put on one zero, their energies agreed within 0.13 meV per atom in nine of ten, but about one magnetic run in fifty ended in another state."}, "notes": ["The moments are spins alone, and a site's is that within a sphere whose radius is about 0.4 of its atom's shortest bond. That holds only a third to three quarters of a 4d or 5d ion's spin.", "A label such as O1 counts that element's sites, in the structure's order.", "The values with spin–orbit coupling rest on a further run, with no atom moved and the spins started along c. All the others leave it out.", "Without a U, r²SCAN can turn an insulating oxide or halide with moments into a metal.", "The magnetic orders were compared without spin–orbit coupling, which is strong on Ir, and can change which is lowest.", "r²SCAN can give a metal moments that are too large, or that the real one lacks, and can choose the wrong order."], "caution": "Some of these results are doubtful; see the notes after them.", "structure": {"cell": {"a": 6.379, "b": 6.394, "c": 3.179}, "sites": [["Pt", "2a", 0, 0, 0], ["Ir", "2c", 0.5, 0, 0.5], ["O", "4h", 0.1942, 0, 0.5], ["O", "4i", 0, 0.3106, 0]], "relaxed_in": "r²SCAN", "starting_structure": "a calculated one, made by putting other elements into a structure from the Materials Project or the Crystallography Open Database and relaxing it with the learned potential PET-OMat"}, "values": {"magnetic_order": "antiferromagnetic", "kind_of_order_is_decided_in_this_method": false, "net_moment_μB_per_formula_unit": 0.0, "site_moments_μB": {"Pt": [0.06, -0.06], "Ir": [0.38, -0.38], "O1": [0.1, -0.1], "O2": [0.09, -0.09]}, "with_spin_orbit": {"sizes_of_spin_moments_μB": {"Ir": 0.31}}, "without_it_on_the_same_k_points": {"sizes_of_spin_moments_μB": {"Ir": 0.39}}, "list_of_orders": [{"order": "the ground state's order (spins opposed in none of the Ir–Ir pairs at 3.18 Å and all at 4.52 Å)", "energy_meV_per_magnetic_atom": -2.7}, {"order": "parallel spins", "energy_meV_per_magnetic_atom": 0}, {"order": "spins opposed in all of the Ir–Ir pairs at 3.18 Å and all at 4.52 Å", "energy_meV_per_magnetic_atom": 2.6}, {"order": "spins opposed in none of the Ir–Ir pairs at 3.18 Å and half at 4.52 Å", "energy_meV_per_magnetic_atom": 4.5}]}, "ground_state": {"method": "r²SCAN", "program": "The DFT code, and the DFT code for spin–orbit coupling, in r²SCAN's locally collinear form", "energy_above_hull_meV_per_atom": 29}, "notes_on_the_results": {"notes": ["By their coarse meshes of k-points, the list's energies can be several meV off.", "The magnetic order is undecided, since the lowest states are too close to rank with confidence. One of them has a net moment of 1.0 μB per formula unit, and the values are for another. Spins are parallel out to 3.18 Å, and opposed in all of the Ir–Ir pairs at 4.52 Å and in all at 5.52 Å. The spins form alternating (010) layers, 3.2 Å apart.", "This is the lowest state found from seven collinear starts. The list's distances and energies, per Ir, are from rougher runs with fewer k-points, on the structure relaxed from parallel spins. With the two compared states relaxed and with the full k-points, this state lies 3.3 meV per Ir below parallel spins. The list leaves out further states, from +7.0 up.", "The run with the coupling was started afresh, and also from larger moments. The starts ended within 0.1 meV per atom of each other, and the first is given.", "With spin–orbit coupling, Ir's spin density can point many ways within each atom, and r²SCAN has no unique form for that. The run with it takes the locally collinear form, which follows the spin's direction at each point. The gap and Ir's spin can depend strongly on that choice, and on the code. The projected form, which is the DFT code's default and takes only the spin along one axis, tends to give narrower gaps, and the multicollinear form wider ones. None is known to be the most accurate.", "The integral of the spin density's size, whatever its direction, is 0.88 μB per formula unit with the coupling and 1.09 without it."]}}